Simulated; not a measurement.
{"formula": "Ag2HgSiSe2S2", "space_group": "Fmm2", "property": "Pockels effect", "method": {"name": "r²SCAN perturbation theory for χ⁽²⁾, the Raman tensors, the Born charges and the vibrations at Γ, in a clamped cell at 0 K and at low optical frequency", "program": "The DFT code, with our own scripts for combining those by Veithen, Gonze and Ghosez's formula", "known_error": "The error of these figures isn't known, since our tests against measurement counted no such run."}, "notes": ["The values leave out spin–orbit coupling.", "The remaining notes are on the crystal's structure and ground state.", "r²SCAN puts Cu's and Ag's filled d levels too high, so such a compound's gap is typically 0.6 to 1.1 eV too narrow, and can close."], "values": {"largest_r_pm_per_V": null, "largest_n3r_pm_per_V": null, "largest_n3r_over_the_permittivity_along_the_field_pm_per_V": null}, "structure": {"cell": {"a": 8.013, "b": 8.198, "c": 11.757}, "sites": [["Ag", "8b", 0.25, 0.25, 0], ["Hg", "4a", 0, 0, 0.2456], ["Si", "4a", 0, 0, 0.7285], ["Se", "8c", 0, 0.2166, 0.8525], ["S", "8d", 0.2166, 0, 0.6229]], "relaxed_in": "r²SCAN", "starting_structure": "a calculated one from the Open Quantum Materials Database"}, "ground_state": {"method": "r²SCAN", "program": "dft", "energy_above_hull_meV_per_atom": 41, "magnetic_order": "none"}, "notes_on_the_results": {"notes": ["This run failed a check, so its figures are only in these notes, as calculated, and aren't given as values. In r²SCAN the least direct gap is only 0.67 eV, under our limit of 0.7 eV, below which a response of third order depends strongly on the gap, and may not be converged. A polar vibration, at 11 cm⁻¹, is too near zero to tell whether the crystal would distort, since for such a vibration a real frequency under 20 cm⁻¹ can't be told from an imaginary one. That vibration's kinetic energy is 56% Hg and 31% Ag. The polar vibrations' springs are so weak, above all that of the one at 11 cm⁻¹, that an error of 0.06 eV/Å² in the force constants could change the result by more than a quarter.", "The electrons' response keeps r²SCAN's own gap, which is about 0.4 eV on its k-mesh, though a mesh can miss the band edges. The cell is clamped, as above its acoustic resonances, so the part that a piezoelectric strain adds is left out.", "r in pm/V, with its electrons' and its ions' parts in brackets, and x, y and z along a, b and c: r₅₁ = +13.0 (+2.08, +11.0), r₁₃ = +7.59 (+2.01, +5.59), r₂₃ = −5.48 (−2.26, −3.22), r₄₂ = −3.27 (−2.82, −0.44), r₃₃ = −0.09 (−0.77, +0.68), and symmetry gives the rest.", "The largest coefficient for any polarisation of the light and direction of the field is 13.6 pm/V, for light polarised at θ = 48° from z and φ = 0° from x, and a field at θ = 72° from z and φ = 0° from x. The clamped permittivity along that field is 25.0.", "Of that coefficient, taken as positive, the electrons give +2.20 pm/V and the ions +11.4. The ions' largest parts come from the vibrations at 105 cm⁻¹ (+4.95 pm/V, with its kinetic energy 36% on Ag, 26% on Se and 22% on S), 11 cm⁻¹ (+3.76 pm/V, with 56% on Hg and 31% on Ag) and 65 cm⁻¹ (+1.79 pm/V, with 86% on Ag). With the force constants stiffer by an assumed error of 0.06 eV/Å², the largest r would be about 11.5 pm/V. With them as much softer, it could change far more.", "The electrons' refractive index n at low frequency is 2.727 for light polarised along a, 2.998 along b and 2.682 along c. A field E changes the refractive index n by −n³rE/2.", "The product n³r reaches 270 pm/V, for about the same light and field as r.", "The ratio of n³r to the clamped permittivity along the field reaches 15.4 pm/V, for light polarised at θ = 70° from z and φ = 0° from x, and a field at θ = 15° from z and φ = 0° from x. There n is 2.721, the clamped permittivity is 11.4, and r is 8.69 pm/V, of which the electrons give +1.97 pm/V and the ions +6.71. The ions' largest parts come from the vibrations at 43 cm⁻¹ (+3.49 pm/V, with its kinetic energy 64% on Hg, 12% on Ag and 12% on Se) and 125 cm⁻¹ (+1.93 pm/V, with 55% on Ag and 31% on Se). With the force constants stiffer by an assumed error of 0.06 eV/Å², the r in the largest n³r over the permittivity would be about 8.02 pm/V. With them as much softer, it could change far more."]}, "run_times": {"this_property": ["r²SCAN DFPT Raman tensors and χ⁽²⁾ with their ground state (8 atoms, 4×4×4 k-mesh, 7×7×7 k-mesh for the density and further k-points of its own for the field's response): 12 min on 16 vCPUs (AMD EPYC).", "r²SCAN DFPT Γ-point phonons, permittivity and Born charges with their ground state (8 atoms, 200 k-points, further k-points of its own for the field's response): 97 s on 16 vCPUs (AMD EPYC).", "r²SCAN DFPT Γ-point phonons with their ground state (8 atoms, 864 k-points): 1.8 min on 16 vCPUs (AMD EPYC).", "Together these used 4.2 vCPU-hours."]}}